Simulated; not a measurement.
{"fragment": "CHCHCC", "formula": "C4H2", "face": "Ru(10-15)", "about": "Part of a network of reactions for the thermal atomic layer deposition of Ru on itself. The slab was cut from the crystal at rev-vdW-DF2's lattice (a = 2.711, c = 4.276 Å), and is 7.2 Å thick, with its lowest 50% of atoms held. It has narrow (0001) terraces, between steps of both close-packed sorts. In rev-vdW-DF2's tests of this slab with Cl, CO and an adatom, a finer k-mesh than the energies' moved an energy of adsorption by up to 0.01 eV (0.6%), a wider cell (where the site was the same) by 0.01 eV (0.6%), and more held layers by 0.13 eV (7.0%), where the percentages are of those energies' mean size.", "method": "Plane-wave PAW DFT. rev-vdW-DF2 made the structures and vibrations, from starts that learned potentials proposed, and r²SCAN+rVV10, optB88-vdW and RPBE are single points on those structures. optB88-vdW is close kin to rev-vdW-DF2, so their agreement shows little, and RPBE has no dispersion, so it binds large fragments too weakly. A star marks what is adsorbed. Each fragment is alone in its cell on a clean face, where a film that grows is crowded and rough. Energies are electronic, with no zero-point energy unless they say so. The slab is Ru80, with its lowest 40 atoms held, in a cell of 1.35 nm² by 22.5 Å, with a dipole correction. Its k-mesh is 2×2 shifted for structures and 3×3 for energies, which are extrapolated from a Gaussian smearing of 0.2 eV. Each energy had a search for lower electronic states. rev-vdW-DF2's also tested for a magnet, and the other methods have spin only where it found one. Free molecules and solids were relaxed in rev-vdW-DF2 too, in cells and meshes of their own, and each method has one cutoff for them and the slab. Atoms count as bonded within 1.22 times the sum of their covalent radii plus 0.1 Å, and hollows of different stacking aren't told apart. Wavenumbers are with the slab held still, so by the reduced mass the stretch of a bond to one of its atoms is too low, by up to about half where that atom is much the lighter.", "search": "The learned potential PET-MAD relaxed 112 starts, which were made by docking it at random sites. It then tried 64 changes to the lowest. Another learned potential relaxed 144 more starts. DFT relaxed 5 of the proposed structures.", "known_errors": ["Against 9 binding energies of H, O and small molecules on Ru, Rh and Ir, derived from measurements, the mean absolute error was 0.33 eV (29% of the mean size) in rev-vdW-DF2, 0.49 (43%) in r²SCAN+rVV10, 0.33 (29%) in optB88-vdW and 0.29 (25%) in RPBE. In rev-vdW-DF2, all of them were too strong. RPBE's error is mostly that of NH₃ and two alkanes, which it binds too weakly or not at all. In rev-vdW-DF2, 7 differences between them of over 0.2 eV (0.61 on average) were 25% off, and 100% had the right sign. So rev-vdW-DF2 missed our pass mark (0.2 eV and 25%, with differences under 50% off and 85% right in sign). Trends between faces are barely tested. No measured case had a halogen, a precursor or a large ligand, or was on Mo or a compound.", "A random 75 early fragments were searched again, about three times as hard and from another seed. In rev-vdW-DF2 that found a state over 0.1 eV lower (3% of a mean formation energy) in 6 of them, by at most 0.8 eV. The larger ones among them had had about 50 to 65 starts on PET-MAD, where later ones have 112."], "first_starts_that_became_something_else_on_PET-MAD": {"CHCCC* + H*": 2, "CCHCC* + H*": 1, "CCHCHC*": 1}, "formation_energy_eV": {"reaction": "4 CH4(g) → CHCHCC* + 7 H2(g)", "rev-vdW-DF2": 3.55, "r²SCAN+rVV10": 3.93, "optB88-vdW": 3.7, "RPBE": 4.96, "range": "1.41 eV, 35% of their mean size (0.38 eV without RPBE)", "signs": "agree"}, "in_rev-vdW-DF2": {"bonded": "C to 3 Ru; C to 2 Ru (×2); C to 1 Ru", "bonds_to_the_slab_Å": {"C1–Ru(s)": [2.01, 2.04, 2.15], "C2–Ru(s)": [2.11, 2.14], "C3–Ru(s)": [2.29], "C5–Ru(s)": [2.04, 2.26]}, "own_bonds_Å": {"C1–C2": 1.39, "C2–C3": 1.42, "C3–H4": 1.1, "C3–C5": 1.42, "C5–H6": 1.1}, "bader_charge_e": -1.01, "bader_charges_e": {"C1": -0.44, "C2": -0.33, "C3": -0.03, "H4": 0.06, "C5": -0.32, "H6": 0.04}, "work_function_eV": {"clean": 4.87, "with_it": 4.65}, "d_band_centre_of_the_bonded_atoms_when_clean_eV": -1.45, "largest_move_of_a_slab_atom_Å": 0.14, "wavenumbers_cm-1": "173 240 273 339 411 439 450 500 632 736 878 898 1086 1200 1291 1470 2953 2998", "poses_and_their_eV_above_it_on_the_structures_mesh": [["C to 3 Ru; C to 2 Ru (×2); C to 1 Ru", 0.0], ["C to 3 Ru; C to 2 Ru (×3)", 0.07], ["C to 3 Ru (×2); C to 2 Ru; C to 1 Ru", 0.14], ["C to 4 Ru; C to 2 Ru (×2); C to 1 Ru", 0.18], ["C to 3 Ru; C to 2 Ru (×2)", 0.25]], "structure_Å": "C1 0.00 0.00 0.03; C2 0.66 1.11 0.54; C3 1.12 1.86 1.65; H4 1.12 1.37 2.64; C5 1.76 3.11 1.48; H6 2.21 3.52 2.41; Ru(s) 0.24 1.49 -1.49; Ru(s) 0.56 -1.29 -1.45; Ru(s) -1.89 -0.16 -0.64; Ru(s) 2.62 1.70 -0.06; Ru(s) 2.22 4.32 -0.09"}, "run_times": ["a search for a fragment's poses with the learned potential PET-MAD (86 atoms): 688 s on 16 vCPUs (Intel Xeon).", "relaxations with a learned potential, and not DFT (86 atoms): 26 s on one shared H100.", "rev-vdW-DF2 relaxation of a slab, 6 runs (80 to 86 atoms): 45 to 368 s each on 16 vCPUs (AMD EPYC, Intel Xeon).", "rev-vdW-DF2 single point on a slab, with a search for lower electronic states, 4 runs (80 to 86 atoms): 29 to 1,461 s each on 16 vCPUs (AMD EPYC, Intel Xeon).", "r²SCAN+rVV10 single point on a slab, with a search for lower electronic states, 2 runs (80 to 86 atoms): 156 to 217 s each on 16 vCPUs (AMD EPYC).", "optB88-vdW single point on a slab, with a search for lower electronic states, 2 runs (80 to 86 atoms): 54 to 213 s each on 16 vCPUs (AMD EPYC, Intel Xeon).", "RPBE single point on a slab, with a search for lower electronic states, 2 runs (80 to 86 atoms): 37 to 201 s each on 16 vCPUs (AMD EPYC, Intel Xeon).", "rev-vdW-DF2 force constants of an adsorbate by finite differences in the DFT code (86 atoms): 833 s on 16 vCPUs (AMD EPYC)."]}